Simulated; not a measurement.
{"formula": "Sn5SbSe4", "space_group": "I4/m", "property": "plasma frequency and Fermi velocity", "method": {"name": "r²SCAN+rVV10", "program": "The DFT code and BoltzTraP2 26.3.1", "known_error": "In our tests on 28 metals, its plasma frequencies missed the measured ones by 13% in the median and were mostly too high, most of all in the magnets Fe and FeSn, at 1.7 and 2.6 times the measured."}, "notes": ["BoltzTraP2 interpolated the bands from 282 irreducible k-points. The sums over the Fermi surface are at 300 K, without spin–orbit coupling. The plasma frequency is Drude's, unscreened. All electrons are taken to have one mean free path λ, which isn't calculated. Correlations that make electrons heavier are left out."], "structure": {"cell": {"a": 9.545, "c": 5.957}, "sites": [["Sn", "2a", 0, 0, 0], ["Sn", "8h", 0.1996, 0.3945, 0], ["Sb", "2b", 0, 0, 0.5], ["Se", "8h", 0.1059, 0.7059, 0]], "relaxed_in": "r²SCAN+rVV10", "starting_structure": "a calculated one from the Alexandria database"}, "values": {"plasma_frequency_eV": 3.19, "rms_fermi_velocity_1e5_m_per_s": 5.69, "resistivity_times_mean_free_path_1e-16_ohm_m2": 30.7, "lowest_plasma_frequency_eV": 2.94, "highest_plasma_frequency_eV": 3.63, "resistivity_times_mean_free_path_along_best_axis_1e-16_ohm_m2": 26.6, "resistivity_times_mean_free_path_along_worst_axis_1e-16_ohm_m2": 33.3}, "ground_state": {"method": "r²SCAN+rVV10", "program": "dft", "energy_above_hull_meV_per_atom": 57, "magnetic_order": "none"}, "notes_on_the_results": {"notes": ["The plasma frequency is 2.94 eV in the ab plane and 3.63 along c, with a root mean square of 3.19. On their own k-mesh, these sums have 0.33 states per eV and atom at the Fermi level.", "The resistivity times λ is 33.3 × 10⁻¹⁶ Ω m² in the ab plane and 26.6 along c, with a harmonic mean of 30.7."]}, "run_times": {"this_property": ["r²SCAN+rVV10 single point with band energies, 5 runs (10 atoms, 160 k-points): from 6 s (bands at 42 k-points) to 25 s (bands at 320 k-points) on 16 vCPUs, summing to 77 s.", "BoltzTraP2, band interpolation and Boltzmann transport, 3 runs (10 atoms, 4 bands): from 4 s (42 irreducible k-points) to 6 s (282 irreducible k-points) on 4 vCPUs (AMD EPYC), summing to 14 s.", "Together these used 21 vCPU-minutes."]}}